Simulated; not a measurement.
{"formula": "CsGaBr4", "space_group": "Pnma", "property": "orbital make-up of the electronic states", "method": {"name": "r²SCAN+rVV10, with Löwdin's projections of the states", "program": "our DFT code", "known_error": "In our tests on 61 crystals, our DFT code and VASP agreed within 0.05 eV on a centre and 1 point on a share nine times in ten, but another choice of orbitals often changes a share by 10 to 60% of itself, and typically moves a centre by 0.1 eV, or by 0.3 for an early metal's d and 0.7 for a metal's p."}, "notes": ["Our DFT code projects the states on free atoms' orbitals, made orthogonal by Löwdin's method, and our own script averages over energy, so counts and shares are approximate.", "A shell's centre is the mean energy of the middle 80% of its filled states, over all its element's atoms, and its marks are the means around their 10% and 90% points. Its count includes its share of the bonds, so a formally empty shell has one too.", "Energies are from the valence-band top, and states are counted down to −17 eV. A shell may have gaps between its marks, so its centre is a mean and needn't be a level. Weight in a distant band can pull a mark far out, and the centre too.", "The shares of the highest filled and the lowest empty state are means over any states that are degenerate with them. Those within 0.3 eV can differ, since a flatter band nearby can outweigh that state.", "The rest of the states lies in shells that aren't named, such as most elements' outer s, or in no orbital, as between the atoms. Most metals' empty p shells aren't projected on, so their neighbours' counts and shares take in part of that weight.", "The empty d shell of Cs isn't projected on, so the other atoms' shares take in part of that weight.", "These states are calculated without spin–orbit coupling, which would split Br 4p and Cs 5p.", "The remaining notes are on the crystal's structure and ground state.", "The gap of a halide in r²SCAN+rVV10 is typically 25 to 35% too narrow, by our tests."], "structure": {"cell": {"a": 12.1, "b": 7.414, "c": 9.825}, "sites": [["Cs", "4c", 0.1807, 0.25, 0.1742], ["Ga", "4c", 0.0731, 0.25, 0.6922], ["Br", "4c", 0.2302, 0.25, 0.5551], ["Br", "4c", 0.4088, 0.25, 0.9302], ["Br", "8d", 0.0824, -0.0018, 0.8352]], "relaxed_in": "r²SCAN+rVV10", "starting_structure": "a calculated one from the Materials Project"}, "values": {"filled_shells": {"Cs 5p": {"electrons_per_atom": 6.0, "centre_eV": -6.37, "lower_mark_eV": -6.4, "upper_mark_eV": -6.3}, "Ga 4s": {"electrons_per_atom": 0.9, "centre_eV": -6.87, "lower_mark_eV": -14.0, "upper_mark_eV": -5.0}, "Ga 4p": {"electrons_per_atom": 1.6, "centre_eV": null, "lower_mark_eV": null, "upper_mark_eV": -1.9}, "Br 4p": {"electrons_per_atom": 5.4, "centre_eV": -1.09, "lower_mark_eV": -3.1, "upper_mark_eV": -0.2}}, "shares_within_0.3_eV_of_the_valence_band_top_percent": {"Br 4p": 99, "the rest": 1}, "shares_within_0.3_eV_of_the_conduction_band_bottom_percent": {"Ga 4s": 44, "Br 4p": 37, "Ga 4p": 1, "the rest": 18}, "shares_of_the_highest_filled_state_percent": {"Br 4p": 100}, "shares_of_the_lowest_empty_state_percent": {"Ga 4s": 39, "Br 4p": 31, "the rest": 30}}, "ground_state": {"method": "r²SCAN+rVV10", "program": "our DFT code", "energy_above_hull_meV_per_atom": 10, "magnetic_order": "none"}, "notes_on_the_results": {"notes": ["Part of Ga 4p lies far down, among the s bands, which pull its lower mark down to −13.8 eV, and can pull its centre too, which comes out at −5.71 eV, so neither is given as a value.", "The highest energy at which Cs 5p holds most of the states is −6.28 eV, and the next band begins 0.90 eV above that.", "The remaining notes are on the crystal's structure and ground state.", "The crystal lies 10 meV per atom above another structure of this formula, one built by analogy with a form of CsFeI₄, in space group P2_1/c."]}, "run_times": {"this_property": ["Our DFT code, r²SCAN+rVV10 single point with density of states (24 atoms, 36 k-points, 240-point k-mesh for the density of states): 99 s on 16 vCPUs (AMD EPYC)."]}}